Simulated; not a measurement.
{"formula": "WO3", "space_group": "P2_1/c", "property": "point defect", "of": {"defect": "interstitial Zn"}, "method": {"name": "HSE06 supercell at one k-point, with the atoms relaxed from where r²SCAN left them after a search in PBEsol, and corrected for its size, with r²SCAN's changes of energy in a larger supercell of 160 atoms", "program": "VASP 6.6.1, with our DFT code for the band gap and the permittivities, and pydefect 0.10.1 for the correction", "known_error": "This sort of defect wasn't checked systematically, but donors' levels deeper than 0.1 eV were 0.3 eV from measured ones on average, and anion vacancies' 0.5 eV; those tests had no larger supercell and no relaxation in the hybrid. This method failed a later check on impurities of many sorts, though it would have passed without the cases in Ge. It missed 11 of 52 measured levels, and we allowed at most a fifth. With each missed one put at a band edge, it was off by 17% of the gap on average, and a guess of mid-gap by 24%. That leaves out 54 more, which it hadn't settled or hadn't been run for. Of the 33 in hosts other than Ge it missed 2, and was off by 9%, against that guess's 24%."}, "notes": ["Charges from +2 to 0 were calculated, in a supercell of 64 atoms whose images lie 10.4 Å apart. There, at one mean-value k-point, away from Γ, VASP relaxed 14 defect structures with PBEsol, and then, with r²SCAN, the best at each charge that the defect held. A relaxation stops, often at its first step in the second functional, once it is predicted to gain under 4 meV more in the first or 8 meV in the second, and that gain is counted. One that runs out of steps may have up to 50 meV left. The size correction (after Kumagai and Oba) uses a static permittivity of 10 to 60 by axis.", "Each charge's spin was chosen at a k-point that splits degenerate levels, and in PBEsol unless another came close there, so a higher one may be the true one. Only its likeliest places were calculated, so a lower one may have been missed. Only the nearest neighbours are listed, so longer bonds may be left out.", "In such a compound of W, HSE06's gap may be too wide as well as too narrow, and the levels' depths err with it.", "The remaining notes are on the crystal's structure and ground state.", "The gap in r²SCAN is typically 20 to 30% too narrow, by our tests."], "caution": "Some of these results are doubtful; see the notes after them.", "structure": {"cell": {"a": 5.285, "b": 5.193, "c": 7.742, "beta": 91.37}, "sites": [["W", "4e", 0.2458, 0.2351, 0.2139], ["O", "4e", 0.0395, 0.5372, 0.2827], ["O", "4e", 0.2482, 0.1849, 0.4941], ["O", "4e", 0.4687, 0.5315, 0.7173]], "relaxed_in": "r²SCAN", "starting_structure": "a calculated one from the Materials Project"}, "values": {"host_band_gap_eV": 3.07, "stable_charges": [2, 1, 0], "further_charges_may_be_stable": true, "transition_levels": [{"charges": "+2/+1", "above_valence_band_eV": null, "below_conduction_band_eV": null}, {"charges": "+1/0", "above_valence_band_eV": null, "below_conduction_band_eV": null}]}, "ground_state": {"method": "r²SCAN", "program": "our DFT code", "energy_above_hull_meV_per_atom": 0, "magnetic_order": "none"}, "notes_on_the_results": {"notes": ["VASP then relaxed the perfect cell and two of the defect's structures in HSE06, on the same lattice. The perfect cell's atoms moved by up to 0.06 Å, which gained 0.15 eV, and the defect's structures were given the same moves beforehand. The valence-band top is the perfect cell's highest level, moved by r²SCAN's step from its k-point to the true top. The gap of 3.07 eV is HSE06's by our DFT code on r²SCAN's structure, less the 0.02 eV by which relaxing narrowed it at the cell's k-point. These values leave out spin–orbit coupling, which narrows the ground state's gap by 0.02 eV.", "A carrier is widely spread in the hybrid. In so small a cell its exchange with itself and the size correction then make its level too deep, so that isn't settled.", "With r²SCAN, VASP also relaxed the states that are stable or nearly so in a larger supercell, of 160 atoms whose images lie 13.9 Å apart, and corrected them likewise. That changed their energies by +0.18 eV at +2. HSE06 wasn't run in that cell, and its energies at those charges are given the same changes.", "As the Fermi level rises through the gap, the defect's charge goes from +2 to +1, then 0. (+2/+1) isn't settled, and came out 2.65 eV above the valence-band top and 0.41 eV below the conduction-band bottom. (+1/0) isn't settled: at a charge of 0, a further electron may well be held like the one before it, but this method can't show by how much. It isn't known whether the defect can turn negative.", "Counting from the valence-band top, the study from r²SCAN's energies, in HSE06's gap of 3.09 eV on r²SCAN's structure, has (+2/+1) shallow, about 0.064 eV from the conduction-band bottom by a hydrogen-like model; (+1/0) shallow, about 0.016 eV from the conduction-band bottom by a hydrogen-like model.", "At a charge of +2, it has 6 O at 2.05 to 2.44 Å. At a charge of +1, with one unpaired electron and 85% of the atoms' spin on eight W, it has 6 O at 2.05 to 2.48 Å.", "The defect's own relaxation in HSE06 gained 0.05 eV at +2 and 0.16 eV at +1. At a charge of +1 a carrier has a wide orbital, which in so small a cell gains up to 0.15 eV too much by exchange with itself, so it may be bound that much less.", "The following capture's numbers are only for information, and aren't settled, since its level isn't. At a charge of +1 the defect can capture a hole from the valence-band top, which frees 2.65 eV. The atoms then move, by 3.9 amu^½ Å in mass-weighted distance, and give 0.50 eV to phonons, so the emission peaks at 2.15 eV. Of that relaxation, 0.21 eV is the correction for the cell's size, mostly for the ions' polarisation beyond it. The motion and its forces are only those within the cell. By the forces that set off that motion, the phonons' mean energy is 42 meV, and so the Huang–Rhys factor is 12. That makes the band 0.34 eV wide at half its height in the cold, and 0.42 eV at 300 K. The two states' parabolas cross 2.3 eV up, which is the classical barrier to capture without light. Any error in HSE06's gap passes into these energies.", "The functionals r²SCAN, HSE06 and DD-RSH-CAM agree that this defect can turn positive (a donor level), and that it is stable at a charge of +2, +1 and 0. A level counts here however deep it is, and needn't dope the crystal. Further charges may be stable in each. No level has a value in two of them. These results aren't independent: each hybrid starts from r²SCAN's structures and spins and tries no other charge, and r²SCAN takes HSE06's band edges."]}, "run_times": {"this_property": ["Our DFT code, r²SCAN single point (16 atoms, 48 k-points): 5 s on 4 vCPUs (AMD EPYC).", "Our DFT code, HSE06 single point with band energies (16 atoms, 48 k-points, bands at 4 k-points): 72 s on 16 vCPUs (Intel Xeon).", "Our DFT code, r²SCAN single point with band energies (16 atoms, 96 k-points, bands at 4 k-points): 7 s on 4 vCPUs (AMD EPYC).", "Our DFT code, r²SCAN DFPT Γ-point phonons, permittivity and Born charges with their ground state (16 atoms, 72 k-points, further k-points of its own for the field's response): 84 s on 16 vCPUs (Intel Xeon).", "pydefect, finite-size charge corrections, 17 runs: 2 to 5 s each on 4 vCPUs (AMD EPYC), summing to 55 s.", "Its runs, timed or not, include those on the perfect crystal, and the semilocal search for the defect's structures."]}}